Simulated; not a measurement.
{"formula": "Pd2PtB", "space_group": "Imm2", "property": "orbital make-up of the electronic states", "method": {"name": "r²SCAN, with Löwdin's projections of the states", "program": "our DFT code", "known_error": "In our tests on 61 crystals, our DFT code and VASP agreed within 0.05 eV on a centre and 1 point on a share nine times in ten, but another choice of orbitals often changes a share by 10 to 60% of itself, and typically moves a centre by 0.1 eV, or by 0.3 for an early metal's d and 0.7 for a metal's p."}, "notes": ["Our DFT code projects the states on free atoms' orbitals, made orthogonal by Löwdin's method, and our own script averages over energy, so counts and shares are approximate.", "A shell's centre is the mean energy of the middle 80% of its filled states, over all its element's atoms, and its marks are the means around their 10% and 90% points. Its count includes its share of the bonds, so a formally empty shell has one too.", "Energies are from the Fermi level, and states are counted down to −12 eV, or −17 for B 2p. A shell may have gaps between its marks, so its centre is a mean and needn't be a level. Weight in a distant band can pull a mark far out, and the centre too.", "Densities of states are of both spins, and are converged to about 5%, except beside narrow peaks and in dips. Those at the Fermi level are averaged over about 0.1 eV, so beside a steep edge they take in its tail.", "The rest of the states lies in shells that aren't named, such as most elements' outer s, or in no orbital, as between the atoms. Most metals' empty p shells aren't projected on, so their neighbours' counts and shares take in part of that weight.", "These states are calculated without spin–orbit coupling, which would split Pt 5d."], "structure": {"cell": {"a": 2.833, "b": 7.731, "c": 4.851}, "sites": [["Pd", "4d", 0, 0.179, 0], ["Pt", "2a", 0, 0, 0.4951], ["B", "2b", 0, 0.5, 0.3168]], "relaxed_in": "r²SCAN", "starting_structure": "a calculated one from the Alexandria database"}, "values": {"filled_shells": {"Pd 4d": {"electrons_per_atom": 9.2, "centre_eV": -3.12, "lower_mark_eV": -5.6, "upper_mark_eV": -1.1}, "Pt 5d": {"electrons_per_atom": 8.9, "centre_eV": -3.67, "lower_mark_eV": -6.4, "upper_mark_eV": -1.1}, "B 2p": {"electrons_per_atom": 2.3, "centre_eV": -5.29, "lower_mark_eV": -7.3, "upper_mark_eV": -1.9}}, "states_at_the_fermi_level_per_eV_per_atom": 0.35, "mean_states_per_eV_per_atom_in_ranges_from_the_fermi_level": {"−1.5 to 0 eV": 0.87, "−0.3 to 0 eV": 0.38, "0 to 0.3 eV": 0.29, "0 to 1.5 eV": 0.3}, "shares_at_the_fermi_level_percent": {"Pd 4d": 37, "Pt 5d": 25, "B 2p": 14, "the rest": 24}, "states_at_the_fermi_level_per_eV_per_atom_of_its_element": {"Pd 4d": 0.26, "Pt 5d": 0.35, "B 2p": 0.2}}, "ground_state": {"method": "r²SCAN", "program": "our DFT code", "energy_above_hull_meV_per_atom": 20, "magnetic_order": "none"}, "notes_on_the_results": {"notes": ["Within 1.5 eV of the Fermi level the density of states, per eV and atom and averaged over about 0.1 eV, is highest (1.45) at the lower end of that range. Within 1.5 eV of the Fermi level it is lowest (0.28) at +0.20 eV."]}, "run_times": {"this_property": ["Our DFT code, r²SCAN single point with density of states (4 atoms, 14×14×14 k-mesh, 27×27×27 k-mesh for the density of states): 50 s on 16 vCPUs (AMD EPYC)."]}}